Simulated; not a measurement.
{"formula": "Ba2Zn5In", "space_group": "Cmcm", "property": "optical response and colour of a metal", "method": {"name": "r²SCAN", "program": "dft", "known_error": "In our tests on 21 metals, its reflectance near 633 nm missed the measured one by 4 percentage points in the median, but by 19 to 28 in copper, TiN and AuAl₂, and in an earlier test by 38 in VN."}, "notes": ["The spectrum is that of independent particles, without local fields or spin–orbit coupling. The free electrons' damping isn't calculated, but taken as 0.1 eV. The transitions between bands are smeared by 0.1 eV, and their lifetimes, which would smooth peaks and dips, are left out.", "A reflectance is a flat surface's at normal incidence, and the colour is that of its mirror reflection in daylight. They and ε are means over polarisations. The film is free-standing and has that mean ε, and the sunlight is AM1.5G. The sphere is far smaller than the wavelength, and a value for a range is a mean over photon energy. The dip is the lowest clear local minimum from 390 to 750 nm, and its place is only rough.", "The lowest plasmon is taken as the first energy at which ε₁ rises through zero with an ε₂ under 2, or under 5 if that zero is sharp. The strongest peak of energy loss can lie far higher. Over 8 eV ε₁ often grazes zero, so the plasmon can be many eV wide, and another zero could have counted. Its energy hasn't been tested against measurement."], "structure": {"cell": {"a": 4.624, "b": 18.319, "c": 9.614}, "sites": [["Ba", "4a", 0, 0, 0], ["Ba", "4c", 0, 0.2156, 0.25], ["Zn", "4c", 0, 0.4057, 0.25], ["Zn", "8f", 0, 0.1693, 0.6139], ["Zn", "8f", 0, 0.3527, 0.5023], ["In", "4c", 0, 0.5651, 0.25]], "relaxed_in": "r²SCAN", "starting_structure": "a guess, made by putting other elements into a known structure and scaling its cell"}, "values": {"unscreened_plasma_energy_of_free_electrons_eV": 2.93, "least_unscreened_plasma_energy_over_polarisations_eV": 2.36, "polarisation_of_plasmon_and_onset": "along a", "lowest_plasmon_eV": 10.14, "interband_onset_eV": null, "reflectance_percent": {"450 nm": 47, "550 nm": 54, "633 nm": 63, "650 nm": 65}, "permittivity_at_633_nm": {"ε1": -8.6, "ε2": 11}, "dip_in_reflectance": {"wavelength_nm": 460, "reflectance_percent": 47}, "interband_ε2": {"0.5 eV": 95, "0.75 eV": 63, "1 eV": 38, "1.25 eV": 30, "1.5 eV": 21, "2 eV": 11, "3 eV": 11, "5 eV": 3.9}, "plasmonic_quality_−ε1/ε2_at_633_nm": 0.77, "colour_CIELAB": {"L*": 79, "a*": 3, "b*": 8, "C*": 8}, "sunlight_absorbed_by_an_opaque_piece_percent": 35, "daylight_through_a_10_nm_film_percent": 38, "width_of_hyperbolic_range_eV": 0.0, "absorption_of_a_small_sphere_in_water_um2_per_um3": {"400 to 700 nm": 24, "700 to 1350 nm": 4.8}, "mean_interband_ε2_from_800_to_2500_nm": 45}, "ground_state": {"method": "r²SCAN", "program": "dft", "energy_above_hull_meV_per_atom": 112, "magnetic_order": "none"}, "notes_on_the_results": {"notes": ["The free electrons' plasma energy is 2.93 eV (3.5 along a, 2.4 along b and 2.8 along c). The plasmon is given for light polarised along a, where the crystal conducts best. With the transitions between bands, the lowest plasmon lies at 10.14 eV, where that polarisation's ε₁ rises through zero and ε₂, with the free electrons' part, is 0.71.", "For light polarised along a, the ε₂ of the transitions between bands is already over 1 at 0.3 eV, the lowest energy that is looked at, so no onset is given. A clear window, in which it stays under 1 just above the plasmon, is looked for only where the plasmon lies under 5 eV.", "At 633 nm, by axis, ε is −12 + 13i along a, −8.9 + 12i along b and −5.4 + 8.5i along c. Depending on the polarisation, it reflects 69% along a, 64% along b and 57% along c, a contrast of 12 points.", "The absorption of a small sphere of it in water has no strong, clear peak between 0.5 and 5 eV, but rises to 131 μm² per μm³ by 5 eV. The sphere's plasmon needs ε₁ near −3.5 and a small ε₂.", "From 2.73 eV to 3.00 eV, ε₁ is negative for one polarisation and positive for another. But to count as hyperbolic it has to be larger in size than ε₂ in both, and no such range is 0.05 eV wide. Within that stretch it comes nearest at 2.88 eV, where ε is −3.2 + 11i along a, −3.7 + 9.4i along b and 0.62 + 11i along c."]}, "run_times": {"this_property": ["r²SCAN single point with independent-particle optics (16 atoms, 160 k-points, 80-point k-mesh for the optics, 228 bands, k·p interpolation between the k-points): 1.7 min on 16 vCPUs (Intel Xeon)."]}}